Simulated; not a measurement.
{"formula": "C8H12Cl2N2O2", "space_group": "P-1", "property": "refractive index and optical absorption", "method": {"name": "r²SCAN+rVV10 by independent particles, moved to HSE06's gap, without excitons, local fields, phonons or spin–orbit coupling", "program": "dft", "known_error": "In our tests on three crystals of molecules or rare-gas atoms the refractive index was 6 to 9% too high, partly because their relaxed cells are denser than the measured ones."}, "notes": ["Local fields, which are strong in a molecule or a molecular ion, would lower the index most along its bonds, and can halve the birefringence, though they hardly changed a carbonate's.", "The onsets rest on HSE06's gap, which is too narrow in such crystals, and leave out excitons, which lower a real edge and so take back much of that error, or reverse it. In our two tests, that gap lay 0.3 and 0.4 eV above the measured edge of absorption.", "Coordinates of k are in the reciprocal axes of the conventional cell.", "The remaining notes are on the crystal's structure and ground state.", "In a crystal of molecules, the gap in r²SCAN+rVV10 was typically 35 to 45% narrower than by G₀W₀ in our tests."], "values": {"refractive_index_at_long_wavelengths": 1.67, "electronic_permittivity": 2.77, "refractive_index_at_589_nm": 1.69, "refractive_index_at_589_nm_by_polarisation": {"at 30° from b": 1.6, "at 25° from c": 1.71, "at 30° from a": 1.74}, "birefringence_at_long_wavelengths": 0.136, "birefringence_at_589_nm": 0.148, "abbe_number": 43, "onset_of_direct_absorption_at_1_per_μm_eV": 5.12, "onset_above_band_gap_eV": 0.01, "onset_of_direct_absorption_at_10_per_μm_eV": 5.13, "direct_absorption_at_589_nm_per_μm": 0, "efficiency_of_an_ideal_solar_cell_0.5_μm_thick_by_direct_absorption_percent": 0.0}, "structure": {"cell": {"a": 6.326, "b": 9.071, "c": 9.323, "alpha": 68.96, "beta": 87.85, "gamma": 81.79}, "sites": [["C", "2i", 0.0351, 0.4789, 0.3557], ["C", "2i", 0.0715, 0.077, 0.2487], ["C", "2i", 0.1082, 0.8504, 0.9987], ["C", "2i", 0.1316, 0.3541, 0.5051], ["C", "2i", 0.2175, 0.9586, 0.0553], ["C", "2i", 0.2529, 0.9811, 0.3584], ["C", "2i", 0.3572, 0.4232, 0.671], ["C", "2i", 0.3789, 0.5132, 0.7773], ["H", "2i", 0.006, 0.4214, 0.2758], ["H", "2i", 0.0244, 0.2642, 0.5539], ["H", "2i", 0.0348, 0.7648, 0.0955], ["H", "2i", 0.1501, 0.5627, 0.3062], ["H", "2i", 0.2228, 0.7849, 0.9456], ["H", "2i", 0.2158, 0.9881, 0.4705], ["H", "2i", 0.286, 0.2954, 0.4846], ["H", "2i", 0.301, 0.0381, 0.9599], ["H", "2i", 0.2904, 0.8572, 0.3677], ["H", "2i", 0.2901, 0.6327, 0.741], ["H", "2i", 0.3339, 0.8859, 0.1445], ["H", "2i", 0.4527, 0.4831, 0.2085], ["O", "2i", 0.0604, 0.8302, 0.7131], ["O", "2i", 0.4824, 0.6547, 0.359], ["N", "2i", 0.0591, 0.0559, 0.1133], ["N", "2i", 0.1609, 0.4311, 0.6144], ["Cl", "2i", 0.2858, 0.4036, 0.9655], ["Cl", "2i", 0.4942, 0.0685, 0.2971]], "relaxed_in": "r²SCAN+rVV10", "starting_structure": "a measured one from the Crystallography Open Database"}, "ground_state": {"method": "r²SCAN+rVV10", "program": "dft", "energy_above_hull_meV_per_atom": 273, "magnetic_order": "none"}, "notes_on_the_results": {"notes": ["Every transition is moved up by 1.07 eV, which makes the least direct gap 5.12 eV, as in HSE06. That is also its band gap, to within 0.02 eV.", "The transition across r²SCAN+rVV10's least direct gap, at the zone-boundary point k = (0, 0, 0.5), is weak: its Kane energy 2|p|²/m is 0.94 eV, as a mean over polarisations. The first transition at that point whose mean Kane energy is 1 eV or more lies 2.65 eV higher. But absorption is strong just above that gap, so the transition across the least direct gap doesn't describe the edge.", "Some polarisation reaches 1 per μm at 5.12 eV, and at 5.46 eV all of them do, a spread of 0.34 eV. The first polarisation lies at 14° from a and the last at 26° from b, 82° apart.", "Up to 12 eV, the mean ε₂, smoothed by 0.1 eV, has 5 peaks, of which the lowest in energy and the most prominent are 0.88 at 5.2 eV, 1.9 at 5.7 eV, 1.0 at 6.2 eV and 2.4 at 9.1 eV.", "The remaining notes are on the crystal's structure and ground state.", "Its volume ends 9% smaller than in the measured structure from which it began. The calculation leaves out thermal and zero-point expansion."]}, "run_times": {"this_property": ["HSE06 single point with band energies (52 atoms, 12 k-points, bands at 6 k-points): 17 s on 16 vCPUs (AMD EPYC).", "r²SCAN+rVV10 single point with independent-particle optics (52 atoms, 45 k-points, 203 bands, k·p interpolation between the k-points): 42 s on 16 vCPUs (Intel Xeon).", "r²SCAN+rVV10 single point with independent-particle optics (52 atoms, 45 k-points, 1 k-point for the optics, 78 empty bands): 26 s on 16 vCPUs (AMD EPYC).", "Together these used 23 vCPU-minutes."]}}